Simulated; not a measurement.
{"formula": "Ca4Nb2O9", "space_group": "P1", "property": "orbital make-up of the electronic states", "method": {"name": "r²SCAN, with Löwdin's projections of the states", "program": "our DFT code", "known_error": "In our tests on 61 crystals, our DFT code and VASP agreed within 0.05 eV on a centre and 1 point on a share nine times in ten, but another choice of orbitals often changes a share by 10 to 60% of itself, and typically moves a centre by 0.1 eV, or by 0.3 for an early metal's d and 0.7 for a metal's p."}, "notes": ["Our DFT code projects the states on free atoms' orbitals, made orthogonal by Löwdin's method, and our own script averages over energy, so counts and shares are approximate.", "A shell's centre is the mean energy of the middle 80% of its filled states, over all its element's atoms, and its marks are the means around their 10% and 90% points. Its count includes its share of the bonds, so a formally empty shell has one too.", "What a shell has below the lowest energy that is counted, as in the 2s bands of N, O and F, is left out, so its count can be short.", "Energies are from the valence-band top, and states are counted down to −12 eV. A shell may have gaps between its marks, so its centre is a mean and needn't be a level. Weight in a distant band can pull a mark far out, and the centre too.", "The shares of the highest filled and the lowest empty state are means over any states that are degenerate with them. Those within 0.3 eV can differ, since a flatter band nearby can outweigh that state.", "The rest of the states lies in shells that aren't named, such as most elements' outer s, or in no orbital, as between the atoms. Most metals' empty p shells aren't projected on, so their neighbours' counts and shares take in part of that weight.", "The empty d shell of Ca is projected on for the shares, and not for the counts.", "The d shell of Ca is wide enough to take in part of the neighbours' states, so its weight in the filled states can be too high.", "The remaining notes are on the crystal's structure and ground state.", "In a wide-gap oxide of Ti, V, Nb, Ta, Mo or W, the gap in r²SCAN is typically 0 to 15% below the measured edge of absorption, by our tests."], "caution": "The crystal's structure or ground state is in some doubt; see the notes after the results.", "structure": {"cell": {"a": 7.99, "b": 9.755, "c": 11.318, "alpha": 72.41, "beta": 88.57, "gamma": 67.22}, "sites": [["Ca", "1a", 0, 0, 0], ["Ca", "1a", 0.0021, 0.0016, 0.5005], ["Ca", "1a", 0.0559, 0.3667, 0.3838], ["Ca", "1a", 0.1301, 0.316, 0.9272], ["Ca", "1a", 0.2255, 0.0132, 0.7352], ["Ca", "1a", 0.2985, 0.9614, 0.2669], ["Ca", "1a", 0.3274, 0.343, 0.6665], ["Ca", "1a", 0.3809, 0.6962, 0.0716], ["Ca", "1a", 0.4679, 0.6488, 0.5947], ["Ca", "1a", 0.5349, 0.3571, 0.4083], ["Ca", "1a", 0.6242, 0.3002, 0.9338], ["Ca", "1a", 0.6722, 0.6622, 0.3375], ["Ca", "1a", 0.7024, 0.0384, 0.7245], ["Ca", "1a", 0.7797, 0.9852, 0.2654], ["Ca", "1a", 0.8768, 0.6755, 0.0753], ["Ca", "1a", 0.9401, 0.6417, 0.6176], ["Nb", "1a", 0.1552, 0.672, 0.3437], ["Nb", "1a", 0.1662, 0.6864, 0.8328], ["Nb", "1a", 0.3243, 0.3414, 0.1566], ["Nb", "1a", 0.4873, 0.016, 0.4933], ["Nb", "1a", 0.5052, 0.998, 0.9979], ["Nb", "1a", 0.6776, 0.661, 0.8392], ["Nb", "1a", 0.8314, 0.3188, 0.1695], ["Nb", "1a", 0.8454, 0.3302, 0.6593], ["O", "1a", 0.0113, 0.7958, 0.4376], ["O", "1a", 0.0176, 0.8755, 0.7147], ["O", "1a", 0.0482, 0.3588, 0.7267], ["O", "1a", 0.0635, 0.3945, 0.1531], ["O", "1a", 0.0899, 0.7538, 0.9758], ["O", "1a", 0.1386, 0.844, 0.1952], ["O", "1a", 0.2219, 0.4641, 0.4646], ["O", "1a", 0.2442, 0.573, 0.7144], ["O", "1a", 0.2688, 0.008, 0.9416], ["O", "1a", 0.308, 0.923, 0.5305], ["O", "1a", 0.3172, 0.4535, 0.985], ["O", "1a", 0.3225, 0.5009, 0.2236], ["O", "1a", 0.3492, 0.1991, 0.3499], ["O", "1a", 0.3628, 0.1485, 0.11], ["O", "1a", 0.3831, 0.7333, 0.8356], ["O", "1a", 0.3961, 0.6618, 0.3913], ["O", "1a", 0.4123, 0.1112, 0.6262], ["O", "1a", 0.4576, 0.1934, 0.8636], ["O", "1a", 0.5291, 0.8193, 0.1443], ["O", "1a", 0.5876, 0.8922, 0.3823], ["O", "1a", 0.6018, 0.3456, 0.6107], ["O", "1a", 0.6184, 0.2665, 0.1735], ["O", "1a", 0.6407, 0.8582, 0.9002], ["O", "1a", 0.6505, 0.7997, 0.6687], ["O", "1a", 0.6792, 0.497, 0.7837], ["O", "1a", 0.6875, 0.5482, 0.0223], ["O", "1a", 0.6962, 0.0741, 0.4899], ["O", "1a", 0.7271, 0.0044, 0.0607], ["O", "1a", 0.7562, 0.4311, 0.2901], ["O", "1a", 0.7762, 0.5409, 0.5396], ["O", "1a", 0.8571, 0.1588, 0.806], ["O", "1a", 0.9127, 0.2455, 0.0298], ["O", "1a", 0.9413, 0.6056, 0.8548], ["O", "1a", 0.9487, 0.6474, 0.2752], ["O", "1a", 0.984, 0.1286, 0.2885], ["O", "1a", 0.9886, 0.2083, 0.5643]], "relaxed_in": "r²SCAN", "starting_structure": "a calculated one from the Materials Project"}, "values": {"filled_shells": {"Nb 4d": {"electrons_per_atom": 2.6, "centre_eV": -3.44, "lower_mark_eV": -4.5, "upper_mark_eV": -2.2}, "O 2p": {"electrons_per_atom": 5.1, "centre_eV": -1.89, "lower_mark_eV": -3.8, "upper_mark_eV": -0.5}}, "shares_within_0.3_eV_of_the_valence_band_top_percent": {"O 2p": 94, "Ca 3d": 4, "the rest": 2}, "shares_within_0.3_eV_of_the_conduction_band_bottom_percent": {"Nb 4d": 78, "O 2p": 17, "Ca 3d": 3, "the rest": 2}, "shares_of_the_highest_filled_state_percent": {"O 2p": 95, "Ca 3d": 3, "the rest": 2}, "shares_of_the_lowest_empty_state_percent": {"Nb 4d": 80, "O 2p": 15, "Ca 3d": 3, "the rest": 2}}, "ground_state": {"method": "r²SCAN", "program": "our DFT code", "energy_above_hull_meV_per_atom": 23, "magnetic_order": "none"}, "notes_on_the_results": {"notes": ["The remaining notes are on the crystal's structure and ground state.", "The crystal lies 23 meV per atom above another structure of this formula, one from the Materials Project in space group P2_1/c."]}, "run_times": {"this_property": ["Our DFT code, r²SCAN single point with density of states, 2 runs (60 atoms, 36 k-points, 336-point k-mesh for the density of states): 19 to 20 min each on 16 vCPUs (AMD EPYC).", "Of these, the runs added for the analysis of the shells (methods run: r²SCAN) used 5.4 vCPU-hours.", "Of these, the runs added for the analysis of the band edges (methods run: r²SCAN) used 5.0 vCPU-hours.", "A calculation may also rest on runs that weren't added for it."]}}